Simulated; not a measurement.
{"formula": "Li7N2I", "space_group": "R3m", "property": "relaxed structure and formation energy", "method": {"name": "r²SCAN", "program": "dft", "known_error": "On compounds other than oxides and halides in our tests, it missed measured formation enthalpies by 0.06 eV per atom and volumes by 1.6% on average. Its competing phases and elements may have used any of our builds. Put on one zero, their energies agreed within 0.13 meV per atom in nine of ten, but about one magnetic run in fifty ended in another state."}, "notes": ["The values with spin–orbit coupling rest on a further run, with no atom moved. All the others leave it out.", "The hull is built from a list of measured and predicted phases of these elements, in the same method. Most of those were relaxed by a learned potential and then loosely by DFT, which in a few left the potential's cell as it was.", "A label such as Li1 counts that element's sites, in the structure's order.", "The formation energy is relative to bcc Li, N₂ molecules and solid I₂.", "The gap in r²SCAN is typically 20 to 30% too narrow, by our tests."], "values": {"formation_energy_eV_per_atom": -0.652, "energy_above_hull_meV_per_atom": 1, "cohesive_energy_eV_per_atom": 2.84, "band_gap_eV": 2.38, "gap_is_direct": false, "least_direct_gap_eV": 2.41, "density_g_per_cm3": 2.46, "volume_Å3_per_atom": 13.76, "magnetic_order": "none", "formation_energy_with_spin_orbit_eV_per_atom": -0.649, "band_gap_with_spin_orbit_eV": 2.38, "least_direct_gap_with_spin_orbit_eV": 2.41, "dimensions_of_bonding": 3, "is_polar": true, "nearest_neighbours_Å": {"Li–N": 1.96, "Li–Li": 2.06, "Li–I": 2.84}, "neighbours": {"Li1": "4 Li (1 at 2.06 and 3 at 2.30 Å), 3 N at 2.26 Å and 1 I at 2.84 Å [3 more Li at 2.77 Å]", "Li2": "4 N (1 at 2.01 and 3 at 2.15 Å) and 4 Li (1 at 2.06 and 3 at 2.12 Å) [LiN₄ tetrahedron, angles 103 to 115°]", "Li3": "2 N at 2.01 Å (155° apart), 8 Li at 2.53 to 2.75 Å and 1 I at 3.23 Å [1 more I at 3.66 Å]", "Li4": "2 N at 2.00 and 2.04 Å, 7 Li (1 at 2.12 and 6 at 2.69 to 2.86 Å) and 1 I at 2.91 Å", "Li5": "2 N at 2.00 Å (115° apart), 4 Li (1 at 2.27, 1 at 2.30 and 2 at 2.54 Å) and 2 I at 2.99 and 3.12 Å [LiN₂I₂ tetrahedron, angles 89 to 115°; 4 more Li at 2.86 to 2.99 Å]", "Li6": "2 N at 1.96 Å (151° apart), 9 Li at 2.58 to 2.99 Å and 1 I at 3.46 Å [2 more I at 3.73 Å]", "N1": "7 Li (3 at 1.96, 3 at 2.00 and 1 at 2.01 Å)", "N2": "8 Li at 1.96 to 2.26 Å [distorted NLi₈ triangular dodecahedron]", "I1": "6 Li (3 at 2.91 and 3 at 3.12 Å) [ILi₆ octahedron, angles 74 to 96°]", "I2": "10 Li at 2.84 to 3.46 Å"}, "lowest_mixture_of_other_formulas": [{"formula": "Li10N3I", "space_group": "P-6m2", "share_of_atoms": 0.84, "formation_energy_eV_per_atom": -0.598, "structure_is_by_analogy": true}, {"formula": "Li5NI2", "space_group": "Immm", "share_of_atoms": 0.16, "formation_energy_eV_per_atom": -0.941, "structure_is_by_analogy": true}], "energy_above_that_mixture_meV_per_atom": 1}, "structure": {"cell": {"a": 7.303, "c": 17.877}, "sites": [["Li", "3a", 0, 0, 0], ["Li", "3a", 0, 0, 0.1153], ["Li", "9b", 0.1154, 0.8846, 0.4137], ["Li", "9b", 0.1416, 0.8584, 0.1784], ["Li", "9b", 0.1721, 0.8279, 0.7266], ["Li", "9b", 0.2128, 0.7872, 0.9629], ["N", "3a", 0, 0, 0.2277], ["N", "9b", 0.154, 0.846, 0.0646], ["I", "3a", 0, 0, 0.6015], ["I", "3a", 0, 0, 0.8413]], "relaxed_in": "r²SCAN", "before_relaxation": {"source": "a calculated one from the Materials Project", "space_group": "Cm", "cell": {"a": 12.649, "b": 7.284, "c": 7.275, "beta": 125.08}, "sites": [["Li", "2a", 0, 0, 0], ["Li", "2a", 0.055, 0, 0.5425], ["Li", "2a", 0.1828, 0, 0.8883], ["Li", "2a", 0.2695, 0, 0.6878], ["Li", "2a", 0.643, 0, 0.6478], ["Li", "2a", 0.8513, 0, 0.3494], ["Li", "4b", 0.0345, 0.2417, 0.7158], ["Li", "4b", 0.0628, 0.2153, 0.3515], ["Li", "4b", 0.3158, 0.3272, 0.6427], ["Li", "4b", 0.3176, 0.319, 0.9968], ["N", "2a", 0.9455, 0, 0.2037], ["N", "2a", 0.9528, 0, 0.6914], ["N", "4b", 0.1851, 0.2302, 0.6929], ["I", "2a", 0.3341, 0, 0.3636], ["I", "2a", 0.5714, 0, 0.0821]]}}, "notes_on_the_results": {"notes": ["DFT reaches this structure both by itself and after a learned potential has taken the relaxation's first steps. No distortion of lower symmetry was looked for, except any that an order of spins or orbitals brings, so the crystal may be unstable against one.", "The crystal's relaxation began in space group Cm with 20 atoms in the primitive cell, and ended within 0.03 Å of the higher symmetry of space group R3m.", "Through its 2 to 4 N and 0 to 2 I, each Li shares a face with 0 to 1 Li, edges with 1 to 6 Li, and corners with 12 to 20 Li (Li–N/I–Li 78 to 172°).", "Another structure of this formula, one from the Materials Project in space group Cm, is level with the crystal, and has nearly the same volume.", "No moments survive from a start with parallel spins.", "The band gap is indirect, from a point near k = (0.3, 0.39, 0.51) to Γ. The least direct gap lies at Γ. Here k is in the reciprocal axes of the conventional cell."]}, "run_times": {"relaxation_and_ground_state": ["The learned potential PET-MAD, first guess at the structure, which DFT may not use (20 atoms): 13 s on 4 vCPUs (Intel Xeon).", "r²SCAN single point, 3 runs (20 atoms): from 7 s (24 k-points) to 26 s (48 k-points, spin-polarised) on 4 vCPUs, summing to 59 s.", "r²SCAN relaxation, 3 runs (20 atoms): from 4 s (24 k-points, 4 steps) to 13 s (48 k-points, 6 steps) on 16 vCPUs, summing to 25 s.", "r²SCAN single point with band energies, 2 runs (20 atoms, 48 k-points): 7 s (bands at 78 k-points) and 7 s (bands at 43 k-points) on 16 vCPUs (AMD EPYC).", "r²SCAN single point with band energies (20 atoms, 48 k-points, bands at 15 k-points): 13 s on 4 vCPUs (AMD EPYC).", "r²SCAN+SOC single point with band energies (20 atoms, 24 k-points, bands at 12 k-points): 11 s on 16 vCPUs (AMD EPYC).", "Together these used 19 vCPU-minutes."]}}